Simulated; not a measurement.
{"formula": "C21H15BrN2S", "space_group": "P-1", "property": "band gap", "method": {"name": "HSE06, without phonons or spin–orbit coupling, but for the values that name the coupling", "program": "dft", "known_error": ""}, "notes": ["HSE06's band edges were sought on its k-mesh, at points where the ground state's bands lie at or near their edges, and where its own levels pointed to a narrower gap. So a place that symmetry doesn't fix is usually taken from those bands, and is only rough.", "Coordinates of k are in the reciprocal axes of the conventional cell."], "structure": {"cell": {"a": 9.694, "b": 10.031, "c": 10.207, "alpha": 71.03, "beta": 73.67, "gamma": 64.75}, "sites": [["C", "2i", 0.0296, 0.1985, 0.0023], ["C", "2i", 0.0025, 0.3227, 0.6418], ["C", "2i", 0.0179, 0.1773, 0.6459], ["C", "2i", 0.0343, 0.7431, 0.7352], ["C", "2i", 0.0532, 0.3244, 0.1531], ["C", "2i", 0.0876, 0.2949, 0.0211], ["C", "2i", 0.0619, 0.8663, 0.8876], ["C", "2i", 0.0939, 0.8391, 0.7542], ["C", "2i", 0.1321, 0.3532, 0.6347], ["C", "2i", 0.1636, 0.0615, 0.6422], ["C", "2i", 0.2556, 0.8616, 0.5195], ["C", "2i", 0.2664, 0.9659, 0.3899], ["C", "2i", 0.2772, 0.2373, 0.6321], ["C", "2i", 0.2935, 0.0915, 0.6354], ["C", "2i", 0.3212, 0.7063, 0.5215], ["C", "2i", 0.3353, 0.9177, 0.2666], ["C", "2i", 0.3646, 0.4516, 0.9919], ["C", "2i", 0.3887, 0.659, 0.3978], ["C", "2i", 0.3976, 0.7632, 0.2679], ["C", "2i", 0.4246, 0.3286, 0.0957], ["C", "2i", 0.4767, 0.7077, 0.1417], ["H", "2i", 0.0534, 0.1758, 0.8999], ["H", "2i", 0.0535, 0.7237, 0.6321], ["H", "2i", 0.0824, 0.8478, 0.3476], ["H", "2i", 0.1112, 0.5879, 0.3554], ["H", "2i", 0.0964, 0.3997, 0.1702], ["H", "2i", 0.1087, 0.9386, 0.9049], ["H", "2i", 0.157, 0.3471, 0.9344], ["H", "2i", 0.1201, 0.4664, 0.6323], ["H", "2i", 0.2187, 0.0859, 0.3855], ["H", "2i", 0.2784, 0.5599, 0.0088], ["H", "2i", 0.3192, 0.6235, 0.621], ["H", "2i", 0.3403, 1.0021, 0.1684], ["H", "2i", 0.3784, 0.2596, 0.6281], ["H", "2i", 0.4065, 0.001, 0.6323], ["H", "2i", 0.4368, 0.5394, 0.3997], ["N", "2i", 0.1802, 0.9129, 0.6423], ["N", "2i", 0.4209, 0.4299, 0.8594], ["S", "2i", 0.4425, 0.8213, 0.9744], ["Br", "2i", 0.3767, 0.3123, 0.2895]], "relaxed_in": "r²SCAN+rVV10", "starting_structure": "a measured one from the Crystallography Open Database"}, "values": {"band_gap_eV": 2.85, "gap_type": "indirect", "valence_top_at": "Γ", "conduction_bottom_at": "zone-boundary point k = (0, 0.5, 0)", "least_direct_gap_eV": 2.91, "least_direct_gap_at": "near k = (0.26, 0.32, 0.11)", "band_gap_with_spin_orbit_eV": 2.85}, "ground_state": {"method": "r²SCAN+rVV10", "program": "dft", "energy_above_hull_meV_per_atom": 246, "band_gap_eV": 2.23, "magnetic_order": "none"}, "notes_on_the_results": {"notes": ["Spin–orbit coupling doesn't change the gap in r²SCAN on this structure, and so is taken not to change HSE06's.", "The remaining notes are on the crystal's structure and ground state.", "Its volume ends 7% smaller than in the measured structure from which it began. The calculation leaves out thermal and zero-point expansion."]}, "run_times": {"this_property": ["HSE06 single point with band energies (80 atoms, 12 k-points, bands at 7 k-points): 56 s on 32 vCPUs (Intel Xeon).", "r²SCAN single point, 2 runs (80 atoms): 14 s (12 k-points) and 31 s (48 k-points) on 16 vCPUs (Intel Xeon).", "r²SCAN single point with band energies, 3 runs (80 atoms, 12 k-points): from 27 s (bands at 29 k-points) to 51 s (bands at 68 k-points) on 16 vCPUs (Intel Xeon), summing to 1.8 min.", "r²SCAN+SOC single point with band energies (80 atoms, 12 k-points, with a search for the band edges over many further k-points): 44 s on 16 vCPUs (Intel Xeon).", "Together these used 82 vCPU-minutes.", "Of these, the runs added for a study of the band edges with spin–orbit coupling (methods run: r²SCAN, r²SCAN+SOC) used 52 vCPU-minutes.", "A calculation may also rest on runs that weren't added for it."]}}